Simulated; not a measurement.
{"formula": "Li2AcPuSe4", "space_group": "P2/m", "property": "magnetic ground state among collinear orders", "method": {"name": "r²SCAN+rVV10", "program": "dft", "known_error": "On compounds of Ce, Yb and the actinides in our tests, it told rightly whether a magnet has a net moment or is an antiferromagnet in 29 of 41, and gave moments to 30 of 43 that have no magnetic order."}, "notes": ["The moments are spins alone, and a site's is that within a sphere whose radius is about 0.4 of its atom's shortest bond.", "A label such as Se2 counts that element's sites, in the structure's order.", "The values with spin–orbit coupling rest on a further run, with no atom moved and the spins started along c. All the others leave it out. A small change in an actinide's spin doesn't show that the coupling matters little.", "A partly filled 5f shell has several states in r²SCAN, and a calculation can end in one that is up to 0.1 eV per atom above the lowest, with another gap and another ranking of the magnetic orders.", "The moments on plutonium are the spins alone, without the orbital moment, which opposes the spin and is usually as large or larger. The real moments on plutonium, and their order, may be quite different, or they may vanish. With five 5f electrons plutonium's real moment is about 1 μB at most, and with six it is zero, so a larger spin here doesn't mean a larger real moment.", "r²SCAN puts the filled 5f levels of plutonium too high and the empty ones too low, so the real gap may be much wider than r²SCAN's."], "caution": "Some of these results are doubtful; see the notes after them.", "structure": {"cell": {"a": 6.924, "b": 4.295, "c": 7.437, "beta": 110.96}, "sites": [["Li", "1a", 0, 0, 0], ["Li", "1f", 0, 0.5, 0.5], ["Ac", "1e", 0.5, 0.5, 0], ["Pu", "1g", 0.5, 0, 0.5], ["Se", "2m", 0.2342, 0, 0.7317], ["Se", "2n", 0.2412, 0.5, 0.2601]], "relaxed_in": "r²SCAN+rVV10", "starting_structure": "a calculated one from the Alexandria database"}, "values": {"magnetic_order": "ferrimagnetic", "kind_of_order_is_decided_in_this_method": true, "net_moment_μB_per_formula_unit": 0.0, "site_moments_μB": {"Pu": [4.82, -4.82], "Se2": [0.04, -0.04]}, "with_spin_orbit": {"sizes_of_spin_moments_μB": {"Pu": 4.65}}, "without_it_on_the_same_k_points": {"sizes_of_spin_moments_μB": {"Pu": 4.83}}}, "ground_state": {"method": "r²SCAN+rVV10", "program": "dft", "energy_above_hull_meV_per_atom": 61}, "notes_on_the_results": {"notes": ["By their coarse meshes of k-points, the list's energies can be several meV off.", "Its opposed Pu moments are equal, as in an antiferromagnet, and it counts as ferrimagnetic only because the cell that was calculated lacks the symmetry that relates their sites in the structure that is given. Spins are parallel out to 4.30 Å, and opposed in all of the Pu–Pu pairs at 6.92 Å and in all at 7.44 Å.", "This is the lowest state found from eight collinear starts. The list's distances and energies, per Pu, are from rougher runs with fewer k-points, on the structure relaxed from parallel spins. With the two compared states relaxed and with the full k-points, this state lies 4.3 meV per Pu below parallel spins. The list leaves out further states, from +2.0 up.", "In its magnetic order, a distortion shifts atoms by up to 0.01 Å, which is averaged out in the structure that is given."]}}